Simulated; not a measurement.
{"formula": "Ba3Ir4Sn16", "space_group": "I4/mmm", "property": "Mössbauer parameters", "of": {"nucleus": "119Sn"}, "method": {"name": "r²SCAN", "program": "dft", "known_error": "In our tests its isomer shifts missed 27 measured ones by 0.12 mm/s on average, and its splittings were typically a quarter off, and too large for tin(II)."}, "notes": ["The parameters are for atoms at rest. Velocities are for the γ ray of 23.87 keV. The splitting has the sign of eQVzz, for the excited level's tabulated quadrupole moment Q of −132 mb (Stone, IAEA, INDC(NDS)-0833, 2021). A site's number counts its element's sites in the structure's order.", "The isomer shift is against CaSnO₃ or SnO₂, from the density at the nucleus by a straight line that is fitted to the measured shifts of 27 sites. How well it ranks similar crystals hasn't been tested.", "Spin–orbit coupling is left out, which can move the gradients at and beside Ir and Sn. In our tests it moved some heavy elements' by next to nothing, and Bi's in Bi₂Se₃ by over half.", "Where the asymmetry is near 1, the signs and Vzz's axis say little.", "The remaining notes are on the crystal's structure and ground state.", "r²SCAN puts grey tin, the reference for Sn, about 0.1 eV per atom too far below white tin, the metal (against the real difference in Mehl et al., arXiv:2010.07168). So a metal's formation energy can be about 0.1 eV too high for each Sn atom, as our fit to measured intermetallics also finds, with a wide scatter. That changes its energy above the hull only where elemental Sn is a competing phase."], "values": {"sites": {"Sn1": {"isomer_shift_mm_per_s": 2.14, "quadrupole_splitting_mm_per_s": -0.13, "Vzz_1e21_V_per_m2": 1.6, "asymmetry": 0, "Vzz_axis": "along c (towards a neighbouring Sn)"}, "Sn2": {"isomer_shift_mm_per_s": 2.27, "quadrupole_splitting_mm_per_s": 0.07, "Vzz_1e21_V_per_m2": -0.79, "asymmetry": 0, "Vzz_axis": "along c (towards a neighbouring Sn)"}, "Sn3": {"isomer_shift_mm_per_s": 1.96, "quadrupole_splitting_mm_per_s": -0.25, "Vzz_1e21_V_per_m2": 3.05, "asymmetry": 0.16, "Vzz_axis": "at right angles to c"}, "Sn4": {"isomer_shift_mm_per_s": 2.27, "quadrupole_splitting_mm_per_s": 2.35, "Vzz_1e21_V_per_m2": -25.6, "asymmetry": 0.84, "Vzz_axis": "at right angles to c"}}, "mean_isomer_shift_mm_per_s": 2.18}, "structure": {"cell": {"a": 7.13, "c": 24.77}, "sites": [["Ba", "2a", 0, 0, 0], ["Ba", "4d", 0, 0.5, 0.25], ["Ir", "8g", 0, 0.5, 0.0891], ["Sn", "4e", 0, 0, 0.1971], ["Sn", "4e", 0, 0, 0.3084], ["Sn", "8j", 0.2131, 0.5, 0], ["Sn", "16m", 0.2443, 0.2443, 0.1249]], "relaxed_in": "r²SCAN", "starting_structure": "a guess, made by putting other elements into another crystal's structure, and relaxing or resizing it with learned potentials"}, "ground_state": {"method": "r²SCAN", "program": "dft", "energy_above_hull_meV_per_atom": 45, "magnetic_order": "none"}, "notes_on_the_results": {"notes": ["At Sn2, a coarser mesh of k-points changes the quadrupole splitting by 0.01 mm/s.", "At Sn3, a coarser mesh of k-points changes the quadrupole splitting by 0.03 mm/s.", "By Löwdin's projections, Sn1's valence shell holds 1.40 s and 2.78 p electrons, of which the p orbital along the axis of Vzz holds 0.87 electrons, and the two across it 0.95 each on average; Sn3's valence shell holds 1.41 s and 2.59 p electrons, of which the p orbital along the axis of Vzz holds 0.88 electrons, and the two across it 0.86 each on average; Sn4's valence shell holds 1.52 s and 2.48 p electrons, of which the p orbital along the axis of Vzz holds 0.98 electrons, and the two across it 0.75 each on average. These counts move charge from anions to cations, so they compare only between sites with like neighbours, and to about 0.03 electron. In our tests such counts followed large changes of a gradient, but not always those of about 10%. In a few test crystals an s electron was worth about +3.6 mm/s of shift, and a p electron −0.4."]}, "run_times": {"this_property": ["r²SCAN single point with electric field gradients, 2 runs (23 atoms): 17 s (147 k-points) and 40 s (392 k-points) on 16 vCPUs (Intel Xeon).", "r²SCAN single point (23 atoms, 147 k-points): 39 s on 16 vCPUs (Intel Xeon).", "Together these used 26 vCPU-minutes."]}}